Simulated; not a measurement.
{"formula": "LiMnNiGe", "space_group": "F-43m", "property": "orbital make-up of the electronic states", "method": {"name": "r²SCAN, with Löwdin's projections of the states", "program": "our DFT code", "known_error": "In our tests on 61 crystals, our DFT code and VASP agreed within 0.05 eV on a centre and 1 point on a share nine times in ten, but another choice of orbitals often changes a share by 10 to 60% of itself, and typically moves a centre by 0.1 eV, or by 0.3 for an early metal's d and 0.7 for a metal's p."}, "notes": ["Our DFT code projects the states on free atoms' orbitals, made orthogonal by Löwdin's method, and our own script averages over energy, so counts and shares are approximate.", "A shell's centre is the mean energy of the middle 80% of its filled states, over all its element's atoms, and its marks are the means around their 10% and 90% points. Its count includes its share of the bonds, so a formally empty shell has one too.", "Energies are from the Fermi level, and states are counted down to −12 eV, or −17 for Ge 4s and Ge 4p. A shell may have gaps between its marks, so its centre is a mean and needn't be a level. Weight in a distant band can pull a mark far out, and the centre too.", "Densities of states are of both spins, and are converged to about 5%, except beside narrow peaks and in dips. Those at the Fermi level are averaged over about 0.1 eV, so beside a steep edge they take in its tail.", "The rest of the states lies in shells that aren't named, such as most elements' outer s, or in no orbital, as between the atoms. Most metals' empty p shells aren't projected on, so their neighbours' counts and shares take in part of that weight.", "The remaining notes are on the crystal's structure and ground state.", "r²SCAN can give a metal moments that are too large, or that the real one lacks, and can choose the wrong order."], "structure": {"cell": {"a": 5.814}, "sites": [["Li", "4a", 0, 0, 0], ["Mn", "4c", 0.25, 0.25, 0.25], ["Ni", "4b", 0.5, 0.5, 0.5], ["Ge", "4d", 0.75, 0.75, 0.75]], "relaxed_in": "r²SCAN", "starting_structure": "a calculated one from the Open Quantum Materials Database"}, "values": {"filled_shells": {"Mn 3d": {"electrons_per_atom": 5.7, "centre_eV": -2.93, "lower_mark_eV": -4.5, "upper_mark_eV": -1.1}, "Ni 3d": {"electrons_per_atom": 8.9, "centre_eV": -2.2, "lower_mark_eV": -3.7, "upper_mark_eV": -1.1}, "Ge 4s": {"electrons_per_atom": 1.5, "centre_eV": -9.43, "lower_mark_eV": -10.6, "upper_mark_eV": -4.7}, "Ge 4p": {"electrons_per_atom": 3.6, "centre_eV": -3.7, "lower_mark_eV": -5.8, "upper_mark_eV": -0.9}}, "states_at_the_fermi_level_per_eV_per_atom": 0.17, "mean_states_per_eV_per_atom_in_ranges_from_the_fermi_level": {"−1.5 to 0 eV": 0.57, "−0.3 to 0 eV": 0.23, "0 to 0.3 eV": 0.16, "0 to 1.5 eV": 0.26}, "shares_at_the_fermi_level_percent": {"Ge 4p": 35, "Ni 3d": 29, "Mn 3d": 16, "Ge 4s": 5, "the rest": 15}, "states_at_the_fermi_level_per_eV_per_atom_of_its_element": {"Mn 3d": 0.11, "Ni 3d": 0.2, "Ge 4s": 0.031, "Ge 4p": 0.24}}, "ground_state": {"method": "r²SCAN", "program": "our DFT code", "energy_above_hull_meV_per_atom": 8, "magnetic_order": "ferromagnetic"}, "notes_on_the_results": {"notes": ["Within 1.5 eV of the Fermi level the density of states, per eV and atom and averaged over about 0.1 eV, is highest (1.27) at the lower end of that range. Within 1.5 eV of the Fermi level it is lowest (0.13) at +0.75 eV."]}, "run_times": {"this_property": ["Our DFT code, r²SCAN single point with density of states (4 atoms, 11×11×11 k-mesh, 20×20×20 k-mesh for the density of states, spin-polarised): 64 s on 4 vCPUs (Intel Xeon)."]}}